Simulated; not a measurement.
{"formula": "La2Pt3AuSi4", "space_group": "P-4m2", "property": "orbital make-up of the electronic states", "method": {"name": "r²SCAN, with Löwdin's projections of the states", "program": "our DFT code", "known_error": "In our tests on 61 crystals, our DFT code and VASP agreed within 0.05 eV on a centre and 1 point on a share nine times in ten, but another choice of orbitals often changes a share by 10 to 60% of itself, and typically moves a centre by 0.1 eV, or by 0.3 for an early metal's d and 0.7 for a metal's p."}, "notes": ["Our DFT code projects the states on free atoms' orbitals, made orthogonal by Löwdin's method, and our own script averages over energy, so counts and shares are approximate.", "A shell's centre is the mean energy of the middle 80% of its filled states, over all its element's atoms, and its marks are the means around their 10% and 90% points. Its count includes its share of the bonds, so a formally empty shell has one too.", "Energies are from the Fermi level, and states are counted down to −12 eV, or −17 for La 5d and Si 3p. A shell may have gaps between its marks, so its centre is a mean and needn't be a level. Weight in a distant band can pull a mark far out, and the centre too.", "Densities of states are of both spins, and are converged to about 5%, except beside narrow peaks and in dips. Those at the Fermi level are averaged over about 0.1 eV, so beside a steep edge they take in its tail.", "The rest of the states lies in shells that aren't named, such as most elements' outer s, or in no orbital, as between the atoms. Most metals' empty p shells aren't projected on, so their neighbours' counts and shares take in part of that weight.", "The d shell of La is wide enough to take in part of the neighbours' states, so its weight in the filled states and at the Fermi level can be too high.", "The f shell of La is empty in the free atom, so its count is mixed in from other states, and its weight in the filled states and at the Fermi level depends much on the projection.", "These states are calculated without spin–orbit coupling, which would split Au 5d and Pt 5d."], "structure": {"cell": {"a": 4.329, "c": 9.92}, "sites": [["La", "2g", 0, 0.5, 0.2557], ["Pt", "1a", 0, 0, 0], ["Pt", "2g", 0, 0.5, 0.6168], ["Au", "1b", 0.5, 0.5, 0], ["Si", "1c", 0.5, 0.5, 0.5], ["Si", "1d", 0, 0, 0.5], ["Si", "2g", 0, 0.5, 0.8643]], "relaxed_in": "r²SCAN", "starting_structure": "a calculated one from the Alexandria database"}, "values": {"filled_shells": {"La 5d": {"electrons_per_atom": 2.3, "centre_eV": -2.88, "lower_mark_eV": -8.2, "upper_mark_eV": -0.4}, "La 4f": {"electrons_per_atom": 0.2, "centre_eV": -2.25, "lower_mark_eV": -6.1, "upper_mark_eV": -0.2}, "Pt 5d": {"electrons_per_atom": 8.9, "centre_eV": -4.2, "lower_mark_eV": -6.3, "upper_mark_eV": -2.0}, "Au 5d": {"electrons_per_atom": 9.5, "centre_eV": -5.5, "lower_mark_eV": -6.9, "upper_mark_eV": -3.3}, "Si 3p": {"electrons_per_atom": 2.9, "centre_eV": -3.81, "lower_mark_eV": -7.4, "upper_mark_eV": -0.7}}, "states_at_the_fermi_level_per_eV_per_atom": 0.42, "mean_states_per_eV_per_atom_in_ranges_from_the_fermi_level": {"−1.5 to 0 eV": 0.54, "−0.3 to 0 eV": 0.46, "0 to 0.3 eV": 0.36, "0 to 1.5 eV": 0.29}, "shares_at_the_fermi_level_percent": {"Si 3p": 33, "La 5d": 30, "Pt 5d": 16, "La 4f": 5, "Au 5d": 3, "the rest": 13}, "states_at_the_fermi_level_per_eV_per_atom_of_its_element": {"La 5d": 0.63, "La 4f": 0.098, "Pt 5d": 0.23, "Au 5d": 0.13, "Si 3p": 0.34}}, "ground_state": {"method": "r²SCAN", "program": "our DFT code", "energy_above_hull_meV_per_atom": 12, "magnetic_order": "none"}, "notes_on_the_results": {"notes": ["Within 1.5 eV of the Fermi level the density of states, per eV and atom and averaged over about 0.1 eV, is highest (0.74) at −1.15 eV. It stays above half of that from −2.28 to +0.08 eV, which reaches beyond those 1.5 eV. Within 1.5 eV of the Fermi level it is lowest (0.20) at +1.35 eV."]}, "run_times": {"this_property": ["Our DFT code, r²SCAN single point with density of states (10 atoms, 256 k-points, 1,575-point k-mesh for the density of states): 25 s on 16 vCPUs (AMD EPYC)."]}}